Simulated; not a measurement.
{"step": "Mo(CH2CHCH2)Cp(CO)* → Mo(CH2CHCH2)(CO)* + (Cp)*", "abbreviations": {"Cp": "cyclopentadienyl, C5H5"}, "face": "Mo(111)", "about": "Part of a network of reactions for the thermal atomic layer deposition of Mo on itself. The slab was cut from the crystal at rev-vdW-DF2's lattice (a = 3.149 Å), and is 9.7 Å thick, with its lowest 50% of atoms held. In rev-vdW-DF2 its surface energy is 8% above that of the lowest face that was tried, (110). In rev-vdW-DF2's tests of this slab with Cl, CO and an adatom, a finer k-mesh than the energies' moved an energy of adsorption by up to 0.03 eV (1.5%), a wider cell (where the site was the same) by 0.010 eV (0.6%), and more held layers by 0.06 eV (3.7%), where the percentages are of those energies' mean size.", "method": "Plane-wave PAW DFT in our DFT code. rev-vdW-DF2 made the structures and vibrations, from starts that learned potentials proposed, and r²SCAN+rVV10, optB88-vdW and RPBE are single points on those structures. optB88-vdW is close kin to rev-vdW-DF2, so their agreement shows little, and RPBE has no dispersion, so it binds large fragments too weakly. A star marks what is adsorbed. Each fragment is alone in its cell on a clean face, where a film that grows is crowded and rough. Energies are electronic, with no zero-point energy unless they say so. The slab is Mo108, with its lowest 54 atoms held, in a cell of 1.55 nm² by 27.5 Å, with a dipole correction. Its k-mesh is 2×2 shifted for structures and 2×2 shifted for energies, which are extrapolated from a Gaussian smearing of 0.2 eV. Each energy had a search for lower electronic states. rev-vdW-DF2's also tested for a magnet, and the other methods have spin only where it found one. Wavenumbers are with the slab held still, so by the reduced mass the stretch of a bond to one of its atoms is too low, by up to about half where that atom is much the lighter. Reactants and products are each at their lowest found, and apart, from runs that aren't among those timed here. Atoms count as bonded within 1.22 times the sum of their covalent radii plus 0.1 Å, and hollows of different stacking aren't told apart.", "search": "The learned potential PET-MAD began 32 scans, and refined the lowest, which it also tried at 24 other places. Another learned potential climbed from 32 copies of the lowest tops. DFT tried 1 of the lowest paths, and a lower one may exist. Moves between sites and conformers are taken to be faster than the step. One calculator jumped between all these structures, which is the likely cause of any warning on its trajectory's energy.", "known_errors": ["Against 15 barriers of small molecules on Ru, Rh, Ir and NiAl, derived from measurements (three are those of functionals that match molecular beams, one of them RPBE), the mean absolute error was 0.41 eV (46% of the mean size) in rev-vdW-DF2, 0.50 (55%) in r²SCAN+rVV10, 0.35 (39%) in optB88-vdW and 0.16 (18%) in RPBE. On average rev-vdW-DF2 put the 7 from the gas 0.56 eV (77%) too low, the 5 splittings on the surface 0.29 eV (31%) too low and the 3 recombinations 0.28 eV (22%) too high. In rev-vdW-DF2, 29 differences between them of over 0.2 eV (0.87 on average) were 58% off, and 86% had the right sign. So rev-vdW-DF2 missed our pass mark (0.2 eV and 25%, with differences under 50% off and 85% right in sign). RPBE met it. Trends between faces are barely tested. No measured case had a halogen, a precursor or a large ligand, or was on Mo or a silicide.", "In all 26 whole reactions that were checked against tabulated enthalpies (of metal halides, carbonyls and RuO₄), all four methods put the way from the gaseous precursor to the film too far uphill, by a mean 1.6 to 1.9 eV a molecule (47% to 57% of the mean size). Their spread doesn't show this error, and how it's shared among the steps is unknown.", "A random 162 steps were searched again on PET-MAD alone, about three times as hard and from another seed. In rev-vdW-DF2 its top was over 0.1 eV lower (about 14% of a typical barrier) in 24, and that much higher in 11. Only 10 of the lower ones were converged saddles that lead to the products, and those were at most 0.5 eV lower.", "As a test of the program alone, VASP made r²SCAN+rVV10 single points on the same structures for 1099 steps of smaller fragments without spin. Its barriers differed from our DFT code's by a mean 0.004 eV (0.6% of their mean size), and by at most 0.03."], "outcome": "The top is a saddle that was converged on DFT's forces, with a negative curvature along its mode. DFT relaxations from its two sides gave the structures before and after it. Those could stop at 0.05 eV/Å, so either may be a shelf and no true minimum. It's the highest point of a path of several stages, not all of which DFT followed. The reactants are still whole on both sides of this saddle, so it only changes how they're bound. This stage only stretches the bond past its limit, and the step then ends over a later saddle, 0.01 eV lower in rev-vdW-DF2.", "top_above_the_reactants_eV": {"rev-vdW-DF2": 0.48, "r²SCAN+rVV10": 0.51, "optB88-vdW": 0.46, "RPBE": 0.41, "range": "0.10 eV, 22% of their mean size (0.05 eV without RPBE)"}, "reaction_energy_eV": {"rev-vdW-DF2": -0.42, "r²SCAN+rVV10": -0.41, "optB88-vdW": -0.51, "RPBE": -0.85, "range": "0.44 eV, 80% of their mean size (0.10 eV without RPBE)", "signs": "agree"}, "rates": {"about": "By transition-state theory, at kT/h over the highest in free energy of the top and the two sides, with no tunnelling, diffusion or count of equivalent paths. Where two fragments meet, a constant is per site, and is to be multiplied by both coverages. The adsorbate's atoms vibrate harmonically on a rigid slab, with imaginary modes and those under 50 cm⁻¹ raised to that, which understates the entropy of what is loosely bound.", "°C": [200, 300, 400], "forward": {"rev-vdW-DF2_zero_point_change_to_the_top_eV": -0.12, "rev-vdW-DF2_prefactor_over_the_top_at_300_°C_per_s": "2.3e+13", "log10_rate_constant_per_s": {"rev-vdW-DF2": [9.4, 10.2, 10.7], "r²SCAN+rVV10": [9.1, 9.9, 10.5], "optB88-vdW": [9.7, 10.4, 10.9], "RPBE": [10.2, 10.8, 11.3], "range": [1.1, 0.9, 0.8], "range_without_RPBE": [0.6, 0.5, 0.4]}}, "backward": {"rev-vdW-DF2_zero_point_change_to_the_top_eV": -0.17, "rev-vdW-DF2_prefactor_over_the_top_at_300_°C_per_s": "1.9e+12", "log10_rate_constant_per_s": {"rev-vdW-DF2": [4.5, 5.9, 6.9], "r²SCAN+rVV10": [4.2, 5.7, 6.7], "optB88-vdW": [3.7, 5.2, 6.3], "RPBE": [0.6, 2.7, 4.2], "range": [3.9, 3.2, 2.7], "range_without_RPBE": [0.8, 0.7, 0.6]}}}, "in_rev-vdW-DF2": {"apart": {"Mo(CH2CHCH2)Cp(CO)*": "Mo to 7 Mo; C to 1 Mo (×6); H to 1 Mo (×2); C to 2 Mo (×2); O to 2 Mo", "Mo(CH2CHCH2)(CO)*": "Mo to 7 Mo; C to 1 Mo (×2); C to 2 Mo; O to 2 Mo", "(Cp)*": "C to 1 Mo (×5)"}, "along_the_path": {"before": {"eV_against_the_top_on_the_structures_mesh": -0.22, "parting_Mo1–C16_Å": 2.41, "bonded": "Mo to 7 Mo; C to 1 Mo (×4); C to 2 Mo (×3); O to 2 Mo"}, "top": {"eV_against_the_top_on_the_structures_mesh": 0.0, "parting_Mo1–C16_Å": 2.61, "bonded": "Mo to 7 Mo; C to 1 Mo (×5); C to 2 Mo (×3); O to 1 Mo"}, "after": {"eV_against_the_top_on_the_structures_mesh": -0.01, "parting_Mo1–C16_Å": 2.74, "bonded": "Mo to 7 Mo; C to 1 Mo (×5); C to 2 Mo (×3); O to 1 Mo"}}, "at_the_top": {"bonds_to_the_slab_Å": {"Mo1–Mo(s)": [2.67, 2.75, 2.81, 2.96, 3.02, 3.16, 3.41], "C2–Mo(s)": [2.36], "C7–Mo(s)": [2.31], "C10–Mo(s)": [2.51], "C12–Mo(s)": [2.46], "C14–Mo(s)": [2.29, 2.52], "C16–Mo(s)": [2.31, 2.57], "C18–Mo(s)": [2.25], "C20–Mo(s)": [2.28, 2.55], "O21–Mo(s)": [2.35]}, "own_bonds_Å": {"Mo1–C2": 2.3, "Mo1–C5": 2.17, "C2–C5": 1.46, "Mo1–C7": 2.36, "C5–C7": 1.46, "C10–C12": 1.44, "C12–C14": 1.47, "Mo1–C16": 2.61, "C14–C16": 1.51, "C10–C18": 1.47, "C16–C18": 1.49, "Mo1–C20": 1.98, "C20–O21": 1.25}, "bader_charge_e": -2.01, "bader_charges_e": {"Mo1": 0.85, "C2": -0.34, "C5": -0.17, "C7": -0.4, "C10": -0.18, "C12": -0.18, "C14": -0.29, "C16": -0.33, "C18": -0.21, "C20": 0.2, "O21": -1.16}, "work_function_eV": {"clean": 4.27, "with_it": 3.82}, "d_band_centre_of_the_bonded_atoms_when_clean_eV": -0.15, "largest_move_of_a_slab_atom_Å": 0.2, "wavenumbers_cm-1": "88i 96 101 120 128 145 152 160 169 184 216 227 261 291 351 377 386 399 430 468 492 500 515 518 606 638 670 709 715 740 752 831 855 888 918 934 936 963 981 1000 1004 1019 1132 1136 1153 1198 1240 1280 1307 1310 1325 1350 1410 2558 2592 2675 2951 2953 2974 3006 3007 3052 3058", "structure_Å": "Mo1 0.00 0.00 1.17; C2 0.90 -1.79 2.30; H3 1.81 -2.32 1.89; H4 0.27 -2.46 2.90; C5 1.17 -0.50 2.93; H6 0.81 -0.30 3.94; C7 2.05 0.45 2.25; H8 2.21 1.38 2.83; H9 3.04 0.01 1.90; C10 -2.57 4.11 1.85; H11 -3.37 4.52 2.49; C12 -1.28 4.75 1.82; H13 -1.11 5.71 2.31; C14 -0.22 3.74 1.68; H15 0.71 3.88 2.26; C16 -0.88 2.39 1.74; H17 -0.48 1.70 2.54; C18 -2.35 2.66 1.82; H19 -2.99 2.00 2.42; C20 -1.79 -0.78 1.48; O21 -2.82 -1.43 1.79; Mo(s) 0.32 0.06 -1.57; Mo(s) 0.28 2.64 -0.53; Mo(s) 2.56 -1.24 -0.71; Mo(s) -1.86 -1.28 -0.75; Mo(s) -2.03 1.32 0.04; Mo(s) 0.46 -2.57 0.12; Mo(s) 2.54 1.25 0.14; Mo(s) -3.99 5.15 0.06; Mo(s) 0.34 5.23 0.02; Mo(s) -4.07 -2.45 0.08"}}, "notes": ["Whatever has over nine atoms other than H is in a wider cell than the rest. Each energy is taken against its own cell's clean slab."], "doubts": ["Some of these results are doubtful; see the notes after them."], "notes_on_the_results": {"doubts": ["Mo(CH2CHCH2)Cp(CO)* has a ring that lies on the slab, and holds its Mo by only one carbon, so it's well on the way to splitting."]}, "run_times": ["a search for a fragment's poses with the learned potential PET-MAD (129 atoms): 1,697 s on 16 vCPUs (AMD EPYC).", "a search for a step's saddles with the learned potential PET-MAD (129 atoms): 3,544 s on 16 vCPUs (AMD EPYC).", "rev-vdW-DF2 search for a saddle and its ends in our DFT code, with the learned potential PET-MAD choosing the steps, 3 runs (129 atoms): 2,918 to 10,335 s each on 16 vCPUs (AMD EPYC, Intel Xeon).", "rev-vdW-DF2 relaxation of a slab in our DFT code (108 atoms): 110 s on 16 vCPUs (AMD EPYC).", "rev-vdW-DF2 single point on a slab in our DFT code, with a search for lower electronic states, 3 runs (108 to 129 atoms): 54 to 1,844 s each on 16 vCPUs (AMD EPYC, Intel Xeon).", "r²SCAN+rVV10 single point on a slab in our DFT code, with a search for lower electronic states, 2 runs (108 to 129 atoms): 330 to 485 s each on 16 vCPUs (Intel Xeon).", "optB88-vdW single point on a slab in our DFT code, with a search for lower electronic states, 2 runs (108 to 129 atoms): 64 to 153 s each on 16 vCPUs (AMD EPYC, Intel Xeon).", "RPBE single point on a slab in our DFT code, with a search for lower electronic states, 2 runs (108 to 129 atoms): 70 to 277 s each on 16 vCPUs (AMD EPYC, Intel Xeon).", "searches for saddles and their ends with a learned potential, and not DFT (129 atoms): 38 s on one shared H100.", "rev-vdW-DF2 force constants of an adsorbate by finite differences in our DFT code, 4 runs (129 atoms): 1,971 to 2,844 s each on 16 vCPUs (AMD EPYC, Intel Xeon)."]}